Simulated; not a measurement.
{"formula": "Mn2AlCr3S8", "space_group": "R-3m", "property": "magnetic ground state among collinear orders", "method": {"name": "r²SCAN", "program": "dft", "known_error": "On insulators without a U in our tests, it told rightly whether a magnet has a net moment or is an antiferromagnet in 124 of 135, missed measured ordered moments by 0.4 μB on average, and gave an order to 9 of 22 that really have none. Its competing phases and elements may have used one too. Put on one zero, their energies agreed within 0.13 meV per atom in nine of ten, but about one magnetic run in fifty ended in another state."}, "notes": ["The moments are spins alone, and a site's is that within a sphere whose radius is about 0.4 of its atom's shortest bond.", "A label such as S1 counts that element's sites, in the structure's order."], "caution": "Some of these results are doubtful; see the notes after them.", "structure": {"cell": {"a": 7.162, "c": 17.458}, "sites": [["Mn", "6c", 0, 0, 0.3757], ["Al", "3a", 0, 0, 0], ["Cr", "9d", 0.5, 0, 0.5], ["S", "6c", 0, 0, 0.2383], ["S", "18h", 0.1518, 0.8482, 0.0864]], "relaxed_in": "r²SCAN", "starting_structure": "a calculated one, made by putting other elements into a structure from the Materials Project or the Crystallography Open Database and relaxing it with the learned potential PET-OMat"}, "values": {"magnetic_order": "antiferromagnetic", "kind_of_order_is_decided_in_this_method": true, "net_moment_μB_per_formula_unit": 0.0, "site_moments_μB": {"Mn": [4.13, -4.13], "Cr": [2.81, -2.81], "S1": [0.08, -0.08], "S2": [0.03, -0.03]}, "list_of_orders": [{"order": "the ground state's order (spins opposed in none of the Cr–Cr pairs at 3.59 Å and 1/3 of the Cr–Mn pairs at 4.20 Å)", "energy_meV_per_magnetic_atom": -7.6}, {"order": "spins opposed in none of the Cr–Cr pairs at 3.59 Å and half of the Cr–Mn pairs at 4.20 Å", "energy_meV_per_magnetic_atom": -4.2}, {"order": "parallel spins", "energy_meV_per_magnetic_atom": 0}, {"order": "Cr opposed to Mn (spins opposed in none of the Cr–Cr pairs at 3.59 Å and all of the Cr–Mn pairs at 4.20 Å)", "energy_meV_per_magnetic_atom": 6.8}]}, "ground_state": {"method": "r²SCAN", "program": "dft", "energy_above_hull_meV_per_atom": 0}, "notes_on_the_results": {"notes": ["By their coarse meshes of k-points, the list's energies can be several meV off.", "Spins are parallel out to 3.58 Å, and opposed in 1/3 of the Cr–Mn pairs at 4.19 Å and in none of the Mn–Mn pairs at 4.34 Å. The spins form (001) layers 1.5 to 2.2 Å apart, three up and three down.", "This is the lowest state found from nine collinear starts. The list's distances and energies, per Mn or Cr atom, are from rougher runs with fewer k-points, on the structure relaxed from parallel spins. With the two compared states relaxed and with the full k-points, this state lies 8.2 meV per Mn or Cr atom below parallel spins. The list leaves out further states, from +0.8 up.", "Without a U, the gap in r²SCAN of a compound with moments on an open d shell can be several times too narrow."]}}